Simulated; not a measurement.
{"formula": "NaCa2IO6", "space_group": "P2_1/c", "property": "phonon spectrum", "method": {"name": "harmonic phonons by finite displacements in r²SCAN", "program": "The DFT code for the forces and phonopy 4.13 for the interpolation, with our own scripts for the force constants and sums", "known_error": "In our tests of r²SCAN on insulators without moments, the highest optical frequency at Γ, without any longitudinal shift, was typically 1.3% from the measured one (91 crystals) and the entropy at 298 K 1.2% (62), with nine in ten within about 6 and 4%, but one soft polar mode was 30% too low."}, "notes": ["The force constants are from frozen waves at 8 distinct wavevectors, on a superlattice that is at least 11 Å across.", "The LO–TO splitting is from Born charges and ε∞ found by perturbation theory with r²SCAN.", "The optical frequencies at Γ are without the shift of the longitudinal modes.", "The sums over the modes are given whether or not the crystal survives to each temperature, and leave out anharmonicity and thermal expansion.", "An instability between the calculated wavevectors could be missed, as could a weak one to a uniform strain.", "The Debye temperature is that of a Debye spectrum with the same mean frequency, and can lie far from the usual one, which rests on the sound waves.", "The dispersion's lines are in the reciprocal axes of the conventional cell, and run from Γ up to the wave that doubles the primitive cell. A point with * is interpolated, which is least sure for the lowest branches, and can make a real mode imaginary. At ζ = 0 the longitudinal modes have their shift for that direction.", "Wavevectors q are in the reciprocal axes of the conventional cell.", "The values leave out spin–orbit coupling.", "The remaining notes are on the crystal's structure and ground state.", "The gap in r²SCAN is typically 20 to 30% too narrow, by our tests."], "values": {"has_imaginary_modes": false, "highest_frequency_cm-1": 756, "optical_frequencies_at_gamma_cm-1": [89, 112, 116, 116, 142, 148, 153, 177, 180, 183, 185, 186, 196, 207, 211, 217, 220, 224, 233, 245, 249, 260, 265, 269, 278, 280, 284, 292, 314, 334, 349, 355, 367, 426, 433, 436, 443, 445, 459, 474, 476, 476, 488, 490, 492, 622, 638, 643, 656, 657, 666, 680, 683, 688, 705, 716, 717], "highest_longitudinal_frequency_at_gamma_cm-1": 756, "frequencies_at_zone_boundary_cm-1": {"q = (1/2, 0, 0)": [62, 92, 99, 101, 105, 109, 111, 116, 136, 142, 158, 183, 189, 190, 190, 190, 195, 203, 203, 215, 232, 235, 244, 251, 258, 269, 278, 284, 291, 294, 296, 314, 339, 341, 356, 357, 440, 440, 442, 443, 456, 456, 460, 462, 499, 502, 508, 520, 641, 642, 651, 656, 657, 658, 662, 674, 720, 722, 729, 740], "q = (0, 0, 1/2)": [65, 65, 73, 73, 94, 94, 131, 131, 149, 149, 174, 174, 195, 195, 201, 201, 211, 211, 216, 216, 232, 232, 253, 253, 264, 264, 273, 273, 290, 290, 304, 304, 346, 346, 357, 357, 438, 438, 443, 443, 466, 466, 477, 477, 487, 487, 494, 494, 631, 631, 650, 650, 663, 663, 682, 682, 717, 717, 733, 733], "q = (0, 1/2, 0)": [79, 79, 98, 98, 120, 120, 136, 136, 142, 142, 142, 142, 174, 174, 193, 193, 205, 205, 219, 219, 228, 228, 253, 253, 266, 266, 270, 270, 292, 292, 306, 306, 347, 347, 373, 373, 427, 427, 448, 448, 454, 454, 464, 464, 490, 490, 514, 514, 637, 637, 653, 653, 675, 675, 678, 678, 717, 717, 729, 729], "q = (0, 1/2, 1/2)": [80, 80, 92, 92, 94, 94, 136, 136, 150, 150, 156, 156, 190, 190, 192, 192, 203, 203, 224, 224, 229, 229, 241, 241, 267, 267, 275, 275, 295, 295, 301, 301, 346, 346, 370, 370, 433, 433, 440, 440, 450, 450, 466, 466, 497, 497, 507, 507, 642, 642, 655, 655, 661, 661, 673, 673, 720, 720, 734, 734], "q = (1/2, 0, 1/2)": [85, 85, 95, 95, 112, 112, 121, 121, 148, 148, 154, 154, 168, 168, 186, 186, 204, 204, 217, 217, 241, 241, 253, 253, 261, 261, 275, 275, 286, 286, 316, 316, 346, 346, 351, 351, 436, 436, 445, 445, 455, 455, 461, 461, 494, 494, 522, 522, 641, 641, 650, 650, 659, 659, 678, 678, 719, 719, 732, 732], "q = (1/2, 1/2, 0)": [87, 87, 102, 102, 119, 119, 126, 126, 137, 137, 150, 150, 171, 171, 184, 184, 191, 191, 216, 216, 223, 223, 249, 249, 262, 262, 264, 264, 295, 295, 329, 329, 352, 352, 366, 366, 434, 434, 442, 442, 457, 457, 468, 468, 501, 501, 507, 507, 643, 643, 650, 650, 680, 680, 696, 696, 703, 703, 720, 720], "q = (1/2, 1/2, 1/2)": [96, 96, 98, 98, 107, 107, 140, 140, 149, 149, 154, 154, 158, 158, 178, 178, 195, 195, 209, 209, 223, 223, 250, 250, 252, 252, 273, 273, 307, 307, 315, 315, 348, 348, 369, 369, 434, 434, 452, 452, 454, 454, 469, 469, 491, 491, 515, 515, 642, 642, 664, 664, 675, 675, 682, 682, 709, 709, 720, 720]}, "dispersion_cm-1": {"(ζ, 0, 0)": {"ζ = 0": [0, 0, 0, 89, 113, 116, 117, 143, 148, 153, 178, 181, 183, 185, 186, 196, 207, 217, 220, 224, 233, 243, 249, 260, 265, 265, 269, 278, 280, 292, 296, 314, 334, 349, 356, 367, 429, 433, 436, 445, 459, 474, 475, 476, 485, 489, 492, 529, 622, 638, 643, 657, 661, 671, 680, 683, 705, 716, 717, 756], "ζ = 1/4*": [58, 62, 91, 98, 100, 111, 119, 131, 143, 148, 162, 167, 176, 186, 188, 196, 206, 206, 212, 214, 234, 242, 252, 254, 262, 266, 274, 275, 291, 295, 305, 312, 342, 351, 351, 357, 432, 439, 439, 440, 457, 462, 465, 468, 490, 496, 505, 526, 630, 640, 645, 660, 660, 663, 666, 689, 713, 718, 719, 750], "ζ = 1/2": [62, 92, 99, 101, 105, 109, 111, 116, 136, 142, 158, 183, 189, 190, 190, 190, 195, 203, 203, 215, 232, 235, 244, 251, 258, 269, 278, 284, 291, 294, 296, 314, 339, 341, 356, 357, 440, 440, 442, 443, 456, 456, 460, 462, 499, 502, 508, 520, 641, 642, 651, 656, 657, 658, 662, 674, 720, 722, 729, 740]}, "(0, ζ, 0)": {"ζ = 0": [0, 0, 0, 91, 112, 116, 117, 143, 148, 153, 177, 180, 183, 185, 191, 196, 208, 211, 217, 220, 224, 245, 246, 249, 265, 267, 278, 280, 284, 291, 294, 314, 335, 350, 355, 367, 426, 433, 443, 445, 458, 459, 475, 476, 488, 488, 492, 525, 622, 638, 643, 656, 666, 680, 682, 688, 705, 716, 717, 751], "ζ = 1/4*": [46, 54, 82, 93, 112, 119, 129, 135, 141, 150, 155, 163, 173, 187, 194, 202, 203, 212, 216, 219, 220, 239, 247, 256, 258, 269, 270, 274, 290, 298, 299, 311, 340, 353, 359, 371, 427, 431, 443, 446, 454, 460, 467, 469, 486, 491, 503, 522, 628, 641, 644, 657, 669, 671, 680, 697, 704, 717, 719, 745], "ζ = 1/2": [79, 79, 98, 98, 120, 120, 136, 136, 142, 142, 142, 142, 174, 174, 193, 193, 205, 205, 219, 219, 228, 228, 253, 253, 266, 266, 270, 270, 292, 292, 306, 306, 347, 347, 373, 373, 427, 427, 448, 448, 454, 454, 464, 464, 490, 490, 514, 514, 637, 637, 653, 653, 675, 675, 678, 678, 717, 717, 729, 729]}, "(0, 0, ζ)": {"ζ = 0": [0, 0, 0, 89, 116, 117, 121, 143, 148, 153, 179, 183, 185, 186, 196, 200, 207, 217, 219, 224, 233, 244, 249, 258, 260, 265, 269, 278, 280, 291, 292, 314, 334, 349, 357, 367, 433, 436, 442, 445, 459, 474, 475, 476, 486, 489, 492, 498, 622, 638, 643, 657, 663, 680, 682, 683, 705, 716, 717, 747], "ζ = 1/4*": [35, 39, 57, 85, 102, 103, 130, 134, 145, 162, 177, 177, 189, 189, 198, 204, 207, 209, 212, 227, 231, 238, 253, 257, 258, 263, 274, 277, 281, 292, 295, 311, 338, 351, 354, 364, 435, 437, 442, 444, 461, 471, 476, 477, 486, 490, 491, 497, 624, 639, 641, 660, 663, 666, 682, 684, 715, 716, 719, 743], "ζ = 1/2": [65, 65, 73, 73, 94, 94, 131, 131, 149, 149, 174, 174, 195, 195, 201, 201, 211, 211, 216, 216, 232, 232, 253, 253, 264, 264, 273, 273, 290, 290, 304, 304, 346, 346, 357, 357, 438, 438, 443, 443, 466, 466, 477, 477, 487, 487, 494, 494, 631, 631, 650, 650, 663, 663, 682, 682, 717, 717, 733, 733]}}, "density_of_states": {"bin_width_cm-1": 40, "percent_of_modes": [0, 2, 8, 8, 9, 10, 10, 7, 5, 2, 4, 10, 6, 0, 0, 2, 10, 6, 3]}, "mean_frequency_cm-1": 357, "mean_frequency_by_element_cm-1": {"Na": 230, "Ca": 210, "I": 281, "O": 440}, "debye_temperature_of_the_mean_frequency_K": 685, "widest_gap_cm-1": 90, "branch_groups": [{"branches": 36, "range_cm-1": [0, 374], "kinetic_energy_percent": {"O": 40, "Ca": 32, "Na": 16, "I": 11}}, {"branches": 12, "range_cm-1": [426, 532], "kinetic_energy_percent": {"O": 88}}, {"branches": 12, "range_cm-1": [622, 756], "kinetic_energy_percent": {"O": 92}}], "zero_point_energy_meV_per_atom": 66.4, "vibrational_free_energy_meV_per_atom": {"50 K": 66, "100 K": 65, "200 K": 56, "298 K": 40, "600 K": -47, "1000 K": -216}, "vibrational_entropy_J_per_K_mol_atoms": {"50 K": 1.1, "100 K": 4.6, "200 K": 12.5, "298 K": 19.4, "600 K": 34.4, "1000 K": 46.5}, "isochoric_heat_capacity_J_per_K_mol_atoms": {"50 K": 2.7, "100 K": 7.9, "200 K": 15.2, "298 K": 19.1, "600 K": 23.1, "1000 K": 24.2}, "isochoric_specific_heat_at_298_K_J_per_g_K": 0.585, "mean_on_site_force_constant_N_per_m": {"Na": 77, "Ca": 123, "I": 929, "O": 219}, "rms_displacement_along_one_axis_at_298_K_Å": {"Na": 0.095, "Ca": 0.087, "I": 0.061, "O": 0.094}, "rms_displacement_along_one_axis_at_0_K_Å": {"Na": 0.059, "Ca": 0.049, "I": 0.029, "O": 0.058}, "rms_displacement_by_axis_at_298_K_Å": {"Na": {"a": 0.098, "b": 0.091, "c": 0.092}, "Ca": {"a": 0.087, "b": 0.081, "c": 0.094}, "I": {"a": 0.062, "b": 0.059, "c": 0.062}, "O": {"a": 0.093, "b": 0.09, "c": 0.097}}}, "measured": ["The measured highest Raman-active phonon that isn't an LO mode is 721 cm⁻¹, by Raman spectroscopy, on a powder (Kubel et al., Zeitschrift für anorganische und allgemeine Chemie, 2013).", "A measured frequency includes anharmonicity, which a harmonic one leaves out, and a mode that the measurement doesn't see can lie higher.", "Measured: highest zone-centre phonon 717 cm⁻¹ (powder, Raman)."], "structure": {"cell": {"a": 5.517, "b": 5.797, "c": 9.566, "beta": 124.07}, "sites": [["Na", "2a", 0, 0, 0], ["Ca", "4e", 0.2246, 0.0593, 0.7436], ["I", "2d", 0.5, 0, 0.5], ["O", "4e", 0.1769, 0.1749, 0.4543], ["O", "4e", 0.2636, 0.7333, 0.4276], ["O", "4e", 0.3933, 0.0565, 0.2789]], "relaxed_in": "r²SCAN", "starting_structure": "a calculated one from the Materials Project"}, "ground_state": {"method": "r²SCAN", "program": "dft", "energy_above_hull_meV_per_atom": 0, "magnetic_order": "none"}, "notes_on_the_results": {"notes": ["The zone's boundary is listed only where a wave doubles the cell. The softest mode there has 65% of its kinetic energy on O, 20% on Ca and 15% on Na."]}, "run_times": {"this_property": ["r²SCAN single point, 37 runs (20 atoms, 32 k-points): 15 to 24 s each on 4 vCPUs (AMD EPYC), summing to 12 min.", "r²SCAN single point, 109 runs (40 atoms, 16 k-points): 10 to 16 s each on 16 vCPUs (AMD EPYC), summing to 23 min.", "r²SCAN DFPT permittivity and Born charges with their ground state (20 atoms, 36 k-points, further k-points of its own for the field's response): 15 s on 16 vCPUs (AMD EPYC).", "phonopy, phonon spectrum and thermal properties from given force constants (20 atoms): 13 s on 4 vCPUs (Intel Xeon).", "phonopy, phonon density of states from given force constants (20 atoms): 4 s on 4 vCPUs (Intel Xeon).", "phonopy, phonon dispersion from given force constants (20 atoms): 2 s on 4 vCPUs (Intel Xeon).", "Together these used 6.9 vCPU-hours."]}}